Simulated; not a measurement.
{"material": "amorphous In₅₅Ga₄₅ oxide", "nominal_atomic_percent": {"Ga": 18.0, "In": 22.0, "O": 60.0}, "how_its_cells_were_made": "The learned potential PET-MAD-S 1.6 cooled 6 melts of about 100 atoms (starting temperature 3200 to 3600 K) at 70 to 220 K/ps, with its pressure corrected to DFT's, to 45% of their starting temperature, and then to 300 K in a few ps. VASP, in r²SCAN+rVV10 without spin, then relaxed each glass's atoms and volume at 0 K. Springs kept the hot anions from pairing. So fast a quench leaves more disorder than a real glass has, and the composition may really crystallise or unmix.", "cell": "Number 4 of 6. One cell's values scatter about the glass's.", "atoms_in_the_cell": {"Ga": 18, "In": 22, "O": 60}, "structure": {"method": "A learned potential's quench, last relaxed in r²SCAN+rVV10 by our DFT code.", "cubic_cell_side_angstrom": 10.776, "positions_angstrom": {"Ga": [[1.32, 1.49, 7.77], [10.33, 7.47, 10.21], [6.91, 1.87, 10.16], [9.96, 2.09, 10.08], [2.72, 6.75, 3.65], [10.57, 7.65, 4.04], [5.0, 5.2, 10.52], [7.47, 9.51, 1.2], [8.36, 9.81, 9.21], [3.59, 0.4, 5.86], [6.07, 4.64, 2.76], [8.56, 7.43, 7.47], [4.9, 10.54, 10.73], [2.18, 9.24, 9.13], [8.43, 6.5, 2.19], [2.16, 1.61, 0.22], [4.85, 5.94, 5.48], [3.28, 8.32, 6.45]], "In": [[2.34, 7.27, 0.76], [8.25, 2.28, 2.53], [1.38, 4.72, 5.35], [9.27, 2.04, 6.48], [2.84, 5.94, 8.52], [5.57, 8.24, 3.34], [6.41, 4.72, 7.85], [8.27, 5.05, 10.41], [5.45, 7.94, 9.04], [4.21, 2.34, 8.14], [2.33, 9.69, 3.37], [8.34, 10.46, 4.31], [6.18, 2.75, 5.18], [8.55, 5.14, 5.34], [5.15, 1.1, 2.59], [10.61, 10.09, 1.28], [3.1, 3.93, 2.61], [0.41, 4.6, 0.81], [6.34, 10.21, 6.58], [0.63, 1.6, 4.13], [10.49, 4.98, 7.94], [0.19, 9.63, 6.59]], "O": [[2.1, 9.57, 5.49], [4.91, 3.11, 3.36], [1.35, 10.46, 8.14], [3.89, 6.7, 10.21], [7.33, 7.93, 2.12], [7.26, 6.25, 6.68], [3.8, 0.27, 4.03], [1.25, 6.81, 4.78], [0.33, 0.93, 6.06], [6.42, 6.1, 9.66], [3.33, 5.19, 4.46], [4.42, 4.29, 8.98], [4.02, 7.65, 4.88], [2.08, 7.88, 7.84], [5.4, 1.11, 9.45], [5.63, 9.95, 1.79], [9.88, 9.1, 4.9], [9.19, 8.96, 0.0], [6.68, 9.22, 4.77], [1.91, 5.76, 2.13], [9.37, 1.65, 4.19], [7.15, 3.55, 9.48], [1.11, 8.73, 10.6], [1.17, 0.41, 2.57], [7.12, 8.73, 7.96], [3.44, 8.08, 2.44], [6.65, 9.6, 10.28], [8.46, 0.88, 9.75], [2.75, 1.87, 6.59], [9.78, 6.29, 0.9], [8.68, 10.58, 2.14], [7.5, 3.91, 3.84], [2.03, 3.29, 0.94], [4.46, 6.84, 7.31], [5.29, 1.34, 6.49], [4.7, 4.86, 1.46], [1.71, 4.7, 7.4], [9.32, 6.33, 3.74], [7.69, 3.43, 6.6], [8.24, 0.23, 6.46], [0.63, 8.47, 2.55], [10.07, 4.07, 9.76], [3.91, 9.29, 9.78], [0.46, 0.88, 10.76], [9.65, 8.94, 8.11], [5.12, 4.27, 6.26], [9.62, 2.95, 1.1], [9.89, 6.5, 6.53], [6.8, 1.18, 3.89], [10.26, 3.94, 5.96], [9.14, 6.52, 9.07], [1.11, 6.14, 10.05], [6.63, 1.96, 1.19], [4.31, 9.78, 6.95], [2.48, 1.97, 9.21], [7.41, 5.12, 1.51], [1.44, 3.39, 3.77], [3.64, 0.77, 0.96], [10.45, 2.16, 8.25], [5.89, 6.14, 3.88]]}}, "density": {"method": "The volume that VASP's r²SCAN+rVV10 gave after the learned potential's quench.", "known_error": "It was 4% from the measured density (root mean square) in 45 oxide glasses and dense films.", "g_per_cm3": 6.29}, "thermal_conductivity": {"method": "Calculated by the harmonic theory of Allen and Feldman, in r²SCAN+rVV10 without spin, by our plane-wave PAW DFT code. That relaxed the cell's atoms again at its volume, to 0.003 eV/Å, and found its force constants by perturbation theory, at 500 eV and Γ. They were interpolated to 4×4×4 wavevectors, with the long-ranged forces of the Born charges. A mode's diffusivity sums its couplings to the others by the heat flux, and we gave that sum's delta function a Gaussian's standard deviation of 1 meV, which is four spacings of the lower half of the modes. The modes have Bose–Einstein statistics, and the structure is frozen at every temperature. Anharmonicity, the long free paths of sound waves, any electrons' heat and a film's interfaces are left out.", "known_error": "It usually reads low, and it failed its check on films. For about 55 bulk oxide glasses at room temperature, it gave a median 0.8 of the measured value, and 0.65 to 1.1 for eight in ten. About a quarter of those were measured as diffusivities, which we multiplied by our own heat capacities. For 19 oxide and nitride films the median was 0.8 too, but that range was 0.5 to 1.6, and it predicted the changes between one laboratory's films no better than assuming none. In–Zn and In–Ga–Zn oxides read 0.45 to 0.75, and no oxide of Hf or Zr could be checked. Other temperatures are nearly unchecked, and the cold values can be much lower still, as Si₃N₄'s was at 100 K.", "at_300_k_w_per_m_k": 0.821, "along_x_y_and_z_at_300_k_w_per_m_k": [0.861, 0.758, 0.845], "by_temperature_w_per_m_k": {"100 K": 0.455, "150 K": 0.604, "200 K": 0.705, "250 K": 0.774, "300 K": 0.821, "400 K": 0.879, "500 K": 0.91, "600 K": 0.928}}, "dielectric_response": {"method": "Perturbation theory in r²SCAN+rVV10 by our DFT code, on a shifted 2×2×2 mesh, with the ions' part from the harmonic modes at Γ. One soft mode can dominate that part in a cell.", "known_error": "These weren't themselves checked against measurements. In 356 oxide cells both constants were a median 2% above those of a method in VASP, whose static constant erred by about 25% against measured oxides. That one was 1.6 to 1.8 times too high for five of nine films with much La or Zr, and only 0.4 to 0.6 of the four highest measured constants, those of Nb₂O₅, SrTa₂O₆, LaLuO₃ and a bismuth borate.", "electronic_dielectric_constant": 4.13, "static_dielectric_constant": 13.4, "mean_born_charges_e": {"Ga": 2.99, "In": 3.26, "O": -2.09}}, "notes_on_the_results": {"remarks": ["1 of the 6 melts showed Bragg peaks at first, and ended amorphous only when cooled again, faster."]}, "run_times": ["r²SCAN+rVV10 relaxation, perturbation theory with a field and Allen–Feldman sums in our DFT code (100 atoms): 761 s on 16 vCPUs (Intel Xeon)."]}